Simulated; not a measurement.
{"reaction": "Ir(Me-amd)(C2H4)2 + H2 → IrH(C2H4)2 + HMe-amd", "what": "Exchange of Me-amd in (N,N'-dimethylacetamidinato)bis(ethylene)iridium with H2, in the gas", "ligands": {"Me-amd": "N,N'-dimethylacetamidinato", "C2H4": "ethylene"}, "about": "Each species is calculated as one uncharged molecule in vacuum, in its lowest form found, whatever its form in a real solid, liquid or vapour. Molecules are chosen to fill series, and some have never been made.", "series": ["Exchange of X in Ir(C2H4)2X with H2, in the gas"], "method": {"program": "The DFT code, in Gaussian basis sets, with all electrons and scalar relativity (X2C).", "structures": "Shapes, conformers and spins were searched with the learned potential OrbMol-v2. The lowest few of each spin were then relaxed in PBE0-D3(BJ), which also gave the harmonic vibrations. That used x2c-TZVPPall on C and H, and the energies' basis on other atoms.", "energies": "Single points on those structures, each with a search for lower electronic states, in x2c-TZVPPall (quadruple zeta from K on) with added diffuse functions, and with no counterpoise correction. Open shells are unrestricted, and so is a singlet where that lowers it. Each species has the spin that is lowest in ωB97M-V, which is the main method. ωB97M(2) is a double hybrid. Its second-order term can fail badly for a partly filled d shell, above all in the first row.", "CCSD(T)": "On restricted Hartree–Fock orbitals, in x2c-TZVPPall, plus MP2's change on going to x2c-QZVPPall with added diffuse functions. Hf to Hg instead have cc-pwCVTZ-PP and cc-pwCVQZ-PP, with core potentials. The valence is correlated, with any shells just under it, and the rest is frozen. It isn't extrapolated to a complete basis.", "thermal_terms": "An ideal gas at 1 bar, of rigid rotors with PBE0-D3(BJ)'s unscaled harmonic vibrations. The entropy of modes under about 100 cm⁻¹ is damped by Grimme's formula. Only one conformer counts, so entropies and free energies of floppy molecules are rough. All the methods share these terms, and the spin–orbit shift.", "charges_and_bond_orders": "Intrinsic charges and spin populations come from the DFT code's own form of intrinsic atomic orbitals, and bond orders are Wiberg–Mayer indices in similar orbitals.", "spin_orbit_coupling": "Its shift is that of self-consistent two-component PBE0, in a triple-zeta basis with spin–orbit core potentials on heavy atoms. A light degenerate radical has its first-order lowering instead, and a free F, Cl or Br atom has its hydride's shift plus that lowering (an atom's from the DFT code's built-in PBE atom)."}, "check_against_measurements": "This reaction counts as unchecked, as the check had too few cases like it. On 30 measured exchange enthalpies (nearly all the mean, per ligand, of replacing all of a centre's halides, methyls or hydrides with HF or water), ωB97M-V is off by a mean of 5 kJ/mol (11%), and passes the marks that were set beforehand.", "check_of_the_search": "Of 139 random reactions that were searched again, with 2.5 times the effort and other random starts, 0 of 263 species and 2 of 32 saddles came out over 4 kJ/mol lower. The largest fall in a barrier was 41 kJ/mol (13%). The reaction enthalpies moved by a mean of 0.1 kJ/mol (0.04%). That leaves out 1 whose repeat hadn't ended.", "products_less_reactants": {"enthalpy_at_298_K_kJ_per_mol": {"ωB97M-V": 108.0, "PBE0-D3(BJ)": 103.6, "r²SCAN-D4": 108.1, "ωB97M(2)": 130.0, "CCSD(T)": 122.6}, "agreement": "The 5 values agree on its sign. They span 26 kJ/mol, or 24% of ωB97M-V's.", "its_parts_kJ_per_mol": {"ωB97M-V electronic energy": 94.8, "spin–orbit shift": 0.5, "PBE0-D3(BJ) zero-point energy": 17.9, "heating to 298 K": -5.3}, "PBE0-D3(BJ)_entropy_at_298_K_J_per_mol_K": 74, "ωB97M-V_Gibbs_energy_at_1_bar_kJ_per_mol": {"298 K": 86, "500 K": 69, "700 K": 53}, "D3(BJ)_dispersion's_part_of_PBE0's_value_kJ_per_mol": 21.4}, "barrier": {"path": "One step, in the reactant's spin, in which one molecule of the co-reactant binds to the centre, and passes a hydrogen to the leaving ligand's donor atom. No other mechanism was searched, and one may be faster. Oxidative addition followed by reductive elimination, a common path on a centre with d electrons to spare, wasn't searched.", "no_result": "The learned potential OrbMol-v2 found a saddle point, but neither PBE0-D3(BJ) nor ωB97M-V gave one from it that joins these reactants and products. That doesn't show that there is none."}, "species": [{"species": "Ir(Me-amd)(C2H4)2", "name": "(N,N'-dimethylacetamidinato)bis(ethylene)iridium", "formula": "C8H17IrN2", "spin": "singlet", "spins_tried": ["singlet", "triplet"], "starts_relaxed": {"by the learned potential": 38, "by DFT, until clearly higher": 2}, "in_PBE0-D3(BJ)": {"bonds_to_the_centre": [{"ligand": "Me-amd", "count": 1, "binds": "by 2 of its 2 possible donor atoms", "distances_Å": {"Ir–N": [2.064, 2.071]}, "sum_of_those_bonds'_orders": 0.88, "ligand's_intrinsic_charge_e": -0.32}, {"ligand": "C2H4", "count": 2, "binds": "by 2 of its 2 possible donor atoms", "distances_Å": {"Ir–C": [2.095, 2.096]}, "sum_of_those_bonds'_orders": 1.22, "ligand's_intrinsic_charge_e": -0.2}], "angles_degrees": {"C2H4–Ir–C2H4": [95], "C2H4–Ir–N": [101, 164, 165], "N–Ir–N": [64]}, "centre's_charge_e": {"intrinsic": 0.72, "Bader": 0.75}, "dipole_moment_D": 3.35, "highest_filled_level_eV": -5.46, "orbital_gap_eV": 4.57, "zero_point_energy_kJ_per_mol": 631.6, "entropy_at_298_K_J_per_mol_K": 510, "strongest_harmonic_infrared_bands_[cm⁻¹,km/mol]": [[1271, 96], [1430, 94], [1568, 102], [1581, 172], [2996, 198]], "atoms_Å": "Ir 0.000 0.000 0.000; C -1.514 -0.171 -2.899; N -1.439 0.073 -1.487; C -2.077 1.057 -0.869; C -3.083 1.965 -1.489; N -1.671 1.146 0.393; C -2.076 2.196 1.278; H -2.537 -0.389 -3.223; H -0.910 -1.047 -3.136; H -1.134 0.663 -3.503; H -2.692 2.984 -1.526; H -3.990 1.988 -0.882; H -3.340 1.652 -2.498; H -3.164 2.318 1.298; H -1.634 3.168 1.020; H -1.759 1.950 2.292; C 0.944 -1.751 -0.658; C 1.717 -0.631 -1.023; H 1.273 -2.409 0.139; H 0.310 -2.238 -1.395; H 1.707 -0.265 -2.046; H 2.646 -0.428 -0.497; C 1.253 0.898 1.412; C 0.846 -0.365 1.886; H 2.272 1.049 1.072; H 0.780 1.798 1.798; H 0.065 -0.448 2.637; H 1.559 -1.184 1.903"}}, {"species": "H2", "name": "hydrogen", "formula": "H2", "smiles": "[H][H]", "spin": "singlet"}, {"species": "IrH(C2H4)2", "name": "bis(ethylene)hydridoiridium", "formula": "C4H9Ir", "spin": "singlet", "spins_tried": ["singlet", "triplet"], "starts_relaxed": {"by the learned potential": 38, "by DFT, until clearly higher": 3}, "in_PBE0-D3(BJ)": {"bonds_to_the_centre": [{"ligand": "H", "count": 1, "distances_Å": {"Ir–H": 1.525}, "bond_order": 0.92, "relaxed_force_constant_N_per_m": 357, "ligand's_intrinsic_charge_e": 0.02}, {"ligand": "C2H4", "count": 2, "binds": "by 2 of its 2 possible donor atoms", "distances_Å": {"Ir–C": [2.09, 2.13]}, "sum_of_those_bonds'_orders": 1.16, "ligand's_intrinsic_charge_e": -0.19}], "angles_degrees": {"C2H4–Ir–C2H4": [175], "C2H4–Ir–H": [93]}, "centre's_charge_e": {"intrinsic": 0.35, "Bader": 0.31}, "dipole_moment_D": 0.83, "highest_filled_level_eV": -5.64, "orbital_gap_eV": 4.05, "zero_point_energy_kJ_per_mol": 303.2, "entropy_at_298_K_J_per_mol_K": 354, "strongest_harmonic_infrared_bands_[cm⁻¹,km/mol]": [[432, 24], [983, 20], [1254, 62], [1532, 15], [3092, 16]], "atoms_Å": "Ir 0.000 0.000 0.000; H -0.621 1.202 -0.704; C 0.423 -1.398 -1.496; C 0.909 -0.153 -1.920; H 1.107 -2.124 -1.054; H -0.478 -1.828 -1.918; H 0.383 0.406 -2.683; H 1.962 0.092 -1.824; C 0.052 0.479 2.034; C -1.231 0.777 1.554; H 0.228 -0.456 2.566; H 0.772 1.262 2.249; H -2.056 0.091 1.718; H -1.525 1.806 1.387"}}, {"species": "HMe-amd", "name": "N,N'-dimethylacetamidine", "formula": "C4H10N2", "smiles": "CN=C(C)NC", "spin": "singlet"}], "run_times": ["search over shapes, conformers and spins, with the learned potential OrbMol-v2, 4 runs (2 to 28 atoms): 10 to 401 s each on 4 vCPUs (AMD EPYC).", "PBE0-D3(BJ) relaxations and vibrations, in the DFT code (28 atoms): 316 s on 16 vCPUs (AMD EPYC).", "single points in four functionals, with PBE0's charges and bond orders, in the DFT code (28 atoms): 344 s on 16 vCPUs (AMD EPYC).", "PBE0-D3(BJ) relaxations and vibrations, in the DFT code, 2 runs (2 to 16 atoms): 3 to 44 s each on 4 vCPUs (AMD EPYC).", "single points in four functionals, with PBE0's charges and bond orders, in the DFT code, 2 runs (2 to 16 atoms): 10 to 51 s each on 4 vCPUs (AMD EPYC).", "PBE0-D3(BJ) relaxations and vibrations, in the DFT code (14 atoms): 262 s on 8 vCPUs (AMD EPYC).", "single points in four functionals, with PBE0's charges and bond orders, in the DFT code (14 atoms): 244 s on 8 vCPUs (AMD EPYC).", "PBE0 single points without and with spin–orbit coupling, in the DFT code (28 atoms): 25 s on 8 vCPUs (AMD EPYC).", "CCSD(T) in a triple-zeta basis, and MP2 in a quadruple-zeta one, in the DFT code (28 atoms): 55 s on one H200.", "PBE0 single points without and with spin–orbit coupling, in the DFT code, 3 runs (2 to 16 atoms): 3 to 14 s each on 4 vCPUs (AMD EPYC).", "CCSD(T) in a triple-zeta basis, and MP2 in a quadruple-zeta one, in the DFT code (2 atoms): 3 s on 4 vCPUs (AMD EPYC).", "CCSD(T) in a triple-zeta basis, and MP2 in a quadruple-zeta one, in the DFT code, 2 runs (14 to 16 atoms): 42 to 85 s each on 16 vCPUs (AMD EPYC).", "search for the saddle point, with the learned potential OrbMol-v2 (30 atoms): 745 s on 4 vCPUs (AMD EPYC).", "PBE0-D3(BJ) saddle search and vibrations, in the DFT code (30 atoms): 794 s on 16 vCPUs (AMD EPYC).", "ωB97M-V saddle search, relaxations and vibrations, in the DFT code (30 atoms): 780 s on 32 vCPUs (AMD EPYC)."]}